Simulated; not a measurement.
{"molecule": "RuFCl2", "what": "The cross section and rate for the ionisation of dichlorofluororuthenium by electrons, with its polarisability, in the gas", "formula": "Cl2FRu", "about": "Each species is calculated as one molecule in vacuum, in its lowest form found. Molecules are chosen to fill series, and some have never been made.", "series": ["The ions of MFCl2, in the gas", "The ions of RuCl2X, in the gas", "The ions of RuFₙCl2, in the gas", "The ions of RuF₃₋ₙClₙ, in the gas", "The ions of RuFClₙ, in the gas"], "method": {"structure": "The lowest form found of the neutral, a quartet, from starts that the learned potential OrbMol-v2 proposed. It was relaxed in ωB97X-D3(BJ), in PySCF.", "cross_section": "The binary-encounter-Bethe (BEB) model of Kim and Rudd (Phys. Rev. A 50, 3954), a formula with no fitted constant, on the binding and kinetic energies of Hartree–Fock orbitals from PySCF 2.15.1. Those are in def2-TZVP. The highest level is moved to ωB97M-V's vertical ionisation energy, as is any that lies above that, and the others keep Hartree–Fock's energies, which are often too deep. The rates depend strongly on those levels, so they're rougher than the peak. It's the total over all the ions that a collision gives, but leaves out excitation followed by autoionisation. Orbitals of like energies are listed together. Atoms beyond Ne have that basis uncontracted, and SBKJC core potentials, after Huo and Kim (Chem. Phys. Lett. 319, 576). Ionisation from those cores is left out.", "on_G₀W₀'s_levels": "The same sum, on ωB97X-D3(BJ)'s orbitals in that basis, with their binding energies from PySCF's G₀W₀ (density-fitted, by analytic continuation), and with no level moved. Each estimates a band of the photoelectron spectrum, without spin–orbit coupling, though beyond about 20 eV a real band often breaks up into satellites. Levels that DFT puts deeper than 40 eV only keep DFT's energies, and are marked so. A level's make-up is Löwdin's, in the free atoms' orbitals. Each spin has levels of its own, which only roughly stand for the ion's multiplets.", "dipole_and_polarisability": "ωB97M-V without its VV10 term, in PySCF, with all electrons in x2c-TZVPPall and diffuse functions. The polarisability is the electronic part alone, from the dipole in small static fields."}, "checks_against_measurements": ["On 1 measured peak cross section of a transition metal's compound, BEB on Hartree–Fock's levels is off by 0.30 Å² (2.0%), but that is too few to judge. BEB on G₀W₀'s levels is off by 9.7%.", "The rates, and the cross sections away from the peak, aren't checked.", "On 23 measured first photoelectron bands of transition metals' compounds (mostly closed shells), G₀W₀ is off by a mean of 0.25 eV (2.6%) and at most 0.7 eV, which passes the limit of 5% that was set beforehand. Their deeper levels aren't checked.", "On 16 measured polarisabilities (of hydrides, halides, three metallocenes and OsO4), ωB97M-V is off by a mean of 0.31 Å³ (3.6%), which passes the limit of 6% that was set beforehand, as do its trends. It had no case like this one, so this counts as unchecked."], "doubts": ["Some of these results are doubtful; see the notes after them."], "vertical_ionisation_energy_eV": {"ωB97M-V": 10.19, "PBE0-D3(BJ)": 9.89, "r²SCAN-D4": 9.63, "B2GP-PLYP-D3(BJ)": 9.77, "CCSD(T)": 9.95}, "Hartree–Fock_orbitals_[binding_eV,kinetic_eV,electrons]": [[11.8, 41.9, 1, "moved to the ionisation energy"], [12.3, 33.3, 1], [12.3, 37.6, 1], [12.4, 24.9, 1], [13.0, 27.5, 1], [13.0, 33.4, 1], [13.3, 33.5, 1], [13.4, 23.1, 1], [13.8, 24.9, 1], [14.7, 31.3, 2], [14.7, 42.0, 1], [15.4, 53.6, 1], [16.4, 76.6, 2], [17.0, 76.8, 2], [17.2, 66.1, 2], [18.3, 76.8, 1], [19.1, 68.2, 1], [19.6, 71.3, 1], [20.3, 72.9, 1], [29.7, 16.1, 4], [41.9, 106.2, 2], [61.2, 60.6, 3], [67.5, 60.4, 2], [68.5, 60.6, 1], [89.4, 37.6, 1], [94.8, 37.4, 1], [714.9, 1013.4, 2]], "BEB_cross_section_Å²": {"12 eV": 0.0981, "15 eV": 0.909, "20 eV": 3.18, "30 eV": 6.66, "50 eV": 9.77, "70 eV": 10.6, "100 eV": 10.6, "200 eV": 8.81, "500 eV": 5.38, "1000 eV": 3.31}, "its_peak": {"eV": 84, "Å²": 10.7}, "BEB_rate_coefficient_for_Maxwellian_electrons_m³_per_s": {"kT = 2 eV": {"value": 1.3e-16, "with_the_methods'_highest_and_lowest_ionisation_energies": [1.3e-16, 1.5e-16]}, "kT = 3 eV": {"value": 1.4e-15, "with_the_methods'_highest_and_lowest_ionisation_energies": [1.4e-15, 1.5e-15]}, "kT = 5 eV": {"value": 1.1e-14, "with_the_methods'_highest_and_lowest_ionisation_energies": [1.1e-14, 1.1e-14]}, "kT = 10 eV": {"value": 6.5e-14, "with_the_methods'_highest_and_lowest_ionisation_energies": [6.5e-14, 6.6e-14]}}, "on_G₀W₀'s_levels": {"G₀W₀_levels_[binding_eV,kinetic_eV,electrons,make-up]": [[10.0, 51.9, 1, "51% Cl 3p, 48% Ru 4d"], [10.6, 56.4, 1, "57% Cl 3p, 33% Ru 4d"], [10.9, 44.6, 1, "68% Cl 3p, 31% Ru 4d"], [11.4, 56.6, 1, "53% Cl 3p, 34% Ru 4d"], [11.6, 26.7, 1, "95% Cl 3p"], [11.8, 50.2, 1, "48% Ru 4d, 37% Cl 3p"], [12.1, 28.7, 1, "93% Cl 3p"], [12.5, 26.9, 1, "87% Cl 3p"], [12.9, 32.3, 1, "78% Cl 3p"], [12.9, 38.3, 1, "58% Cl 3p, 38% Ru 4d"], [13.4, 42.4, 2, "66% Cl 3p, 21% F 2p"], [13.5, 52.9, 1, "45% Cl 3p, 27% Ru 4d"], [13.7, 34.3, 1, "70% Cl 3p, 21% Ru 4d"], [13.9, 55.7, 1, "43% Ru 4d, 33% Cl 3p"], [13.9, 57.1, 1, "36% Cl 3p, 32% Ru 4d"], [14.5, 48.2, 1, "50% Ru 4d, 42% Cl 3p"], [14.7, 75.7, 1, "84% F 2p"], [15.0, 68.8, 1, "70% F 2p, 20% Ru 4d"], [16.0, 62.1, 1, "45% Ru 4d, 38% F 2p"], [16.0, 72.5, 2, "60% F 2p, 30% Ru 4d"], [16.8, 75.0, 1, "59% F 2p, 30% Ru 4d"], [25.1, 16.4, 3, "92% Cl 3s"], [25.5, 16.1, 1, "91% Cl 3s"], [35.7, 107.7, 2, "93% F 2s"], [55.1, 60.6, 3, "99% Ru 4p", "DFT's"], [57.7, 60.6, 3, "99% Ru 4p", "DFT's"], [78.8, 37.6, 1, "99% Ru 4s", "DFT's"], [81.0, 37.6, 1, "99% Ru 4s", "DFT's"], [673.8, 1012.9, 2, "100% F 1s", "DFT's"]], "BEB_cross_section_Å²": {"12 eV": 0.252, "15 eV": 1.62, "20 eV": 4.56, "30 eV": 8.57, "50 eV": 12.0, "70 eV": 12.8, "100 eV": 12.7, "200 eV": 10.4, "500 eV": 6.29, "1000 eV": 3.86}, "its_peak": {"eV": 80, "Å²": 12.9}, "BEB_rate_coefficient_for_Maxwellian_electrons_m³_per_s": {"kT = 2 eV": 2.3e-16, "kT = 3 eV": 2.2e-15, "kT = 5 eV": 1.6e-14, "kT = 10 eV": 8.5e-14}, "agreement": "Its first level, at 10.04 eV, is 1% below ωB97M-V's vertical ionisation energy without its spin–orbit shift. Its peak is 20% above that on Hartree–Fock's levels, and its rate at kT = 3 eV is 58% above theirs."}, "in_ωB97M-V": {"dipole_moment_D": 1.13, "mean_polarisability_Å³": 10.3}, "atoms_in_ωB97X-D3(BJ)_Å": "Ru 0.000 0.000 0.000; F 0.900 -0.534 -1.523; Cl 0.030 2.165 -0.150; Cl -1.198 -0.341 1.809", "notes_on_the_results": {"doubts": ["Hartree–Fock settled in another electronic state than DFT's, so the sum on its levels is rougher than usual.", "In B2GP-PLYP-D3(BJ), RuFCl2 slid away from the electronic state that it started in."]}, "run_times": ["ωB97X-D3(BJ) relaxations of a neutral species, with its vibrations, and its single points in four functionals and with spin–orbit coupling, and its ions at that structure, its Hartree–Fock orbitals and its dipole in small fields, in PySCF (4 atoms): 1,476 s on 4 vCPUs (AMD EPYC).", "ωB97X-D3(BJ) single points of a neutral and its cation, with the neutral's Hartree–Fock orbitals and G0W0 levels, in PySCF (4 atoms): 156 s on 4 vCPUs (Intel Xeon)."]}